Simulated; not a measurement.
{"formula": "NbRu6Al5", "space_group": "Immm", "property": "Mössbauer parameters", "of": {"nucleus": "99Ru"}, "method": {"name": "r²SCAN", "program": "dft", "known_error": "In our tests its isomer shifts missed 11 measured ones by 0.06 mm/s on average, of a range of 1.9."}, "notes": ["The parameters are for atoms at rest. Velocities are for the γ ray of 89.4 keV. The coupling is eQVzz, for the excited level's tabulated quadrupole moment Q of +231 mb (Stone, IAEA, INDC(NDS)-0833, 2021). A site's number counts its element's sites in the structure's order.", "The isomer shift is against Ru metal, from the density at the nucleus by a straight line that is fitted to the measured shifts of 11 sites. Four of those are complex ions, which we calculated in salts of our own choice. We haven't compared this nucleus's calculated couplings with measured ones."], "structure": {"cell": {"a": 4.27, "b": 6.033, "c": 12.765}, "sites": [["Nb", "2a", 0, 0, 0], ["Ru", "4h", 0, 0.2425, 0.5], ["Ru", "8l", 0, 0.2537, 0.1686], ["Al", "2d", 0.5, 0, 0.5], ["Al", "4i", 0, 0, 0.3318], ["Al", "4j", 0.5, 0, 0.1648]], "relaxed_in": "r²SCAN", "starting_structure": "a calculated one from the Alexandria database"}, "values": {"sites": {"Ru1": {"isomer_shift_mm_per_s": -0.3, "quadrupole_coupling_mm_per_s": 0.18, "Vzz_1e21_V_per_m2": 2.31, "asymmetry": 0.41, "Vzz_axis": "along a"}, "Ru2": {"isomer_shift_mm_per_s": -0.37, "quadrupole_coupling_mm_per_s": 0.12, "Vzz_1e21_V_per_m2": 1.49, "asymmetry": 0.19, "Vzz_axis": "along its bonds to Al and Nb"}}, "mean_isomer_shift_mm_per_s": -0.35}, "ground_state": {"method": "r²SCAN", "program": "dft", "energy_above_hull_meV_per_atom": 0, "magnetic_order": "none"}, "notes_on_the_results": {"notes": ["At Ru2, a coarser mesh of k-points changes the quadrupole coupling by 0.01 mm/s.", "By Löwdin's projections, Ru1's d orbitals hold 7.54 electrons, and dxy + dx²−y² − (dxz + dyz)/2 − dz² is +0.06, with z along the axis of Vzz; Ru2's d orbitals hold 7.56 electrons, and dxy + dx²−y² − (dxz + dyz)/2 − dz² is +0.04, with z along the axis of Vzz. These counts move charge from anions to cations, so they compare only between sites with like neighbours, and to about 0.03 electron. A positive imbalance makes Vzz more positive, but uneven p orbitals, which aren't counted, often outweigh it."]}, "run_times": {"this_property": ["r²SCAN single point with electric field gradients (12 atoms, 1,125 k-points): 11 s on 16 vCPUs (AMD EPYC).", "r²SCAN single point with electric field gradients (12 atoms, 540 k-points): 22 s on 4 vCPUs (AMD EPYC).", "r²SCAN single point (12 atoms, 540 k-points): 32 s on 4 vCPUs (AMD EPYC).", "Together these used 6.5 vCPU-minutes."]}}